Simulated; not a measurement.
{"material": "YRh₅ on H-terminated diamond(111)", "family": "contacts to diamond", "design": {"semiconductor": "diamond", "face": "(111)", "contact": "YRh5", "termination": "H"}, "name": "YRh₅ on H-terminated diamond(111)", "semiconductor": "diamond", "semiconductor_face": "(111)", "contact": "YRh5", "contact_structure": "relaxed from COD 1523668", "contact_space_group": "P6/mmm", "spin": "none, so any magnetic order is left out", "terminating_element": "H", "segregated_element": null, "method": "Periodic cells of alternating semiconductor and contact, each with two interfaces and its own orientation of the contact, which takes the strain. The learned potential PET-MAD chose each cell's endings and arrangement. Our DFT code then relaxed all but the semiconductor's middle in r²SCAN (PAW, 480 eV). A barrier joins r²SCAN's Fermi level to the bulk's HSE06 band edges through the electrostatic potential in that middle, with spin–orbit coupling in the valence edge. It and the interface energy are means of the cell's two interfaces. The interface energy is against the bulk semiconductor and the strained contact, whose strain energy is the learned potential's, at the chemical potentials given, which are in the middle of any range that is left free, and against the pure element for any added atoms. That with no reservoir has each cell at the potentials that favour it least, of those that the two crystals allow. A relaxation has settled once its forces are under 0.12 eV/Å and the next step promises under 0.03 eV, or once they are under 0.35 eV/Å and two steps have gained under 0.03 eV.", "check_against_measurements": {"summary": "This method failed its comparison with measurements on such contacts. Against published hole barriers of 38 contacts on bare or terminated diamond, it was 0.62 eV off (root mean square), and 0.31 eV too high on average. The difference between two contacts or terminations was 0.66 eV off, which ties with the 0.67 eV of predicting none. Compounds and interface energies are unchecked. That comparison came before terminated faces were made to keep their order, and a rerun of most of those cases was no better. The calculated gap is 5.30 eV, against a measured 5.47 (as quoted by Baumann and Nemanich, Journal of Applied Physics 83, 2072, 1998). So these values are this method's, and aren't known to be a real contact's.", "properties": {}}, "notes": ["every interface is clean and at 0 K; the search lets the outer 3 to 4 Å of each crystal mix, which for a reactive metal can take up most or all of the contact, as that may be only 11 Å thick", "the search is short and can miss the lowest arrangement, and the barriers have no image lowering or band bending", "the k-mesh is shifted to leave out the zone's centre, so states at a band's very edge aren't sampled; a negative barrier means that the Fermi level lies in the band, and its size is rough", "VASP supplied the band edges' small steps from the k-mesh to the true extrema, and the spin–orbit shift", "each face has one terminating atom for each of its outer atoms, and the search favoured arrangements that keep that layer on it under the contact"], "electron_barrier_eV": 3.32, "hole_barrier_eV": 1.97, "hse06_band_gap_eV": 5.3, "interface_energy_J_per_m2": 0.19, "interface_energy_with_no_reservoir_J_per_m2": 0.55, "values_are": "means over the cells", "cells_without_a_result": 0, "barrier_standard_error_eV": 0.1, "barrier_standard_error_is": "from these cells' scatter", "chemical_potentials_against_the_elements_eV": {"C": 0.0, "Y": -0.98, "Rh": -0.2}, "cells": [{"contact_face": "(10-10)", "contact_strains_percent": [1.7, -2.9], "area_angstrom2": 22.0, "formula": "C80H8Rh15Y4", "electron_barrier_eV": 3.22, "hole_barrier_eV": 2.08, "interface_energy_J_per_m2": 0.08, "rough_electron_barriers_at_the_semiconductors_upper_and_lower_faces_from_the_field_in_its_middle_eV": [3.4, 3.04], "k_mesh": [6, 6, 1], "largest_force_eV_per_angstrom": 0.136, "relaxation_settled": true, "thickest_mixed_layer_angstrom": 0.0, "contact_atoms": 19, "contact_atoms_over_3.6_angstrom_from_the_semiconductors": 18, "structure_from_the_learned_potential": {"lattice_angstrom": [[0.0, 4.361, 0.0], [-5.035, 0.0, 0.0], [0.734, 1.642, 38.736]], "species": ["Rh", "Rh", "Rh", "Rh", "Y", "H", "H", "H", "H", "C", "C", "C", "C", "C", "C", "C", "C", "C", "C", "C", "C", "C", "C", "C", "C", "C", "C", "C", "C", "C", "C", "C", "C", "C", "C", "C", "C", "C", "C", "C", "C", "C", "C", "C", "C", "C", "C", "C", "C", "C", "C", "C", "C", "C", "C", "C", "C", "C", "C", "C", "C", "C", "C", "C", "C", "C", "C", "C", "C", "C", "C", "C", "C", "C", "C", "C", "C", "C", "C", "C", "C", "C", "C", "C", "C", "C", "C", "C", "C", "H", "H", "H", "H", "Rh", "Y", "Rh", "Rh", "Rh", "Rh", "Y", "Rh", "Rh", "Rh", "Rh", "Rh", "Y", "Rh"], "cartesian_positions_angstrom": [[-0.691, 1.856, -14.531], [-4.417, 4.036, -13.655], [-1.942, 4.04, -13.541], [-3.204, 1.855, -12.987], [-0.674, 1.859, -11.898], [-2.53, 2.911, -9.562], [-3.765, 0.731, -9.564], [-1.292, 0.699, -9.557], [-4.998, 2.949, -9.556], [-2.52, 2.912, -8.453], [-3.775, 0.733, -8.456], [0.005, 2.918, -8.444], [-1.263, 0.732, -8.444], [0.004, 1.459, -7.972], [-1.261, 3.636, -7.965], [-3.773, 3.644, -7.964], [-2.522, 1.462, -7.965], [-1.261, 3.637, -6.418], [-5.037, 1.457, -6.418], [-2.518, 1.455, -6.416], [-3.778, 3.639, -6.416], [-3.778, 2.183, -5.909], [-2.519, 0.002, -5.903], [-1.259, 2.185, -5.906], [-0.003, 0.004, -5.908], [0.002, 4.366, -4.368], [-2.516, 4.365, -4.362], [-1.261, 2.184, -4.367], [-3.78, 2.184, -4.369], [-3.776, 0.73, -3.855], [-0.002, 2.912, -3.858], [-1.255, 0.732, -3.856], [-2.52, 2.91, -3.856], [-3.777, 0.727, -2.313], [0.0, 2.907, -2.313], [-1.259, 0.727, -2.313], [-2.518, 2.907, -2.313], [-2.518, 1.454, -1.799], [-3.777, 3.634, -1.799], [0.0, 1.454, -1.799], [-1.259, 3.634, -1.799], [-2.518, 1.454, -0.257], [-3.777, 3.634, -0.257], [0.0, 1.454, -0.257], [-1.259, 3.634, -0.257], [-1.259, 2.18, 0.257], [-2.518, 4.361, 0.257], [-3.777, 2.18, 0.257], [0.0, 4.361, 0.257], [-1.259, 2.18, 1.799], [-2.518, 4.361, 1.799], [-3.777, 2.18, 1.799], [0.0, 4.361, 1.799], [0.0, 2.907, 2.313], [-1.259, 0.727, 2.313], [-2.518, 2.907, 2.313], [-3.777, 0.727, 2.313], [0.002, 2.907, 3.854], [-1.255, 0.728, 3.858], [-2.518, 2.905, 3.855], [-3.776, 0.723, 3.854], [-2.518, 1.451, 4.368], [0.006, 1.454, 4.369], [-1.257, 3.632, 4.368], [-3.775, 3.632, 4.372], [-5.037, 1.458, 5.907], [-2.521, 1.454, 5.908], [-3.779, 3.64, 5.911], [-1.26, 3.638, 5.911], [-3.778, 2.186, 6.422], [-0.003, 0.005, 6.422], [-2.519, 0.001, 6.427], [-1.262, 2.182, 6.422], [-3.777, 2.181, 7.964], [-5.035, 0.002, 7.964], [-2.514, -0.002, 7.97], [-1.257, 2.181, 7.963], [-1.256, 0.729, 8.477], [-2.516, 2.903, 8.476], [-3.776, 0.727, 8.474], [-5.035, 2.907, 8.474], [-1.263, 0.733, 10.023], [-3.782, 0.733, 10.021], [-5.039, 2.913, 10.021], [-2.521, 2.91, 10.022], [-1.263, 3.638, 10.495], [-3.779, 3.64, 10.493], [-2.522, 1.456, 10.5], [-5.041, 1.46, 10.501], [-1.238, 3.646, 11.603], [-3.804, 3.643, 11.601], [-2.525, 1.451, 11.606], [-5.038, 1.47, 11.639], [-5.046, 1.324, 13.778], [-2.53, 3.476, 14.118], [-0.012, 3.5, 15.265], [-1.274, 1.318, 16.002], [-3.799, 1.316, 16.018], [-2.52, 3.498, 16.89], [-5.025, 3.504, 18.284], [-2.535, 1.318, 18.298], [-2.495, 3.498, 19.817], [-3.704, 1.319, 20.657], [-1.196, 1.317, 20.533], [-5.003, 3.498, 21.275], [-2.479, 3.508, 22.775], [-0.015, 1.318, 22.844]]}, "structure_relaxed_in_r2scan": {"lattice_angstrom": [[0.0, 4.361, 0.0], [-5.035, 0.0, 0.0], [0.723, 1.641, 38.94]], "species": ["Rh", "Rh", "Rh", "Rh", "Y", "H", "H", "H", "H", "C", "C", "C", "C", "C", "C", "C", "C", "C", "C", "C", "C", "C", "C", "C", "C", "C", "C", "C", "C", "C", "C", "C", "C", "C", "C", "C", "C", "C", "C", "C", "C", "C", "C", "C", "C", "C", "C", "C", "C", "C", "C", "C", "C", "C", "C", "C", "C", "C", "C", "C", "C", "C", "C", "C", "C", "C", "C", "C", "C", "C", "C", "C", "C", "C", "C", "C", "C", "C", "C", "C", "C", "C", "C", "C", "C", "C", "C", "C", "C", "H", "H", "H", "H", "Rh", "Y", "Rh", "Rh", "Rh", "Rh", "Y", "Rh", "Rh", "Rh", "Rh", "Rh", "Y", "Rh"], "cartesian_positions_angstrom": [[-0.692, 1.86, -14.677], [-4.429, 4.039, -13.842], [-1.958, 4.04, -13.653], [-3.211, 1.86, -13.108], [-0.671, 1.856, -12.05], [-2.528, 2.907, -9.567], [-3.766, 0.721, -9.568], [-1.274, 0.712, -9.563], [-5.017, 2.924, -9.562], [-2.518, 2.907, -8.462], [-3.774, 0.726, -8.463], [0.002, 2.907, -8.453], [-1.26, 0.727, -8.454], [0.002, 1.452, -7.974], [-1.259, 3.633, -7.973], [-3.774, 3.635, -7.971], [-2.519, 1.455, -7.972], [-1.259, 3.633, -6.424], [-5.036, 1.453, -6.424], [-2.517, 1.454, -6.423], [-3.776, 3.633, -6.423], [-3.777, 2.18, -5.91], [-2.517, -0.0, -5.91], [-1.258, 2.179, -5.909], [-0.0, -0.001, -5.912], [0.001, 4.359, -4.369], [-2.519, 4.362, -4.367], [-1.26, 2.18, -4.367], [-3.775, 2.182, -4.368], [-3.779, 0.728, -3.854], [-0.001, 2.906, -3.855], [-1.257, 0.725, -3.854], [-2.517, 2.908, -3.853], [-3.777, 0.727, -2.313], [0.0, 2.907, -2.313], [-1.259, 0.727, -2.313], [-2.518, 2.907, -2.313], [-2.518, 1.454, -1.799], [-3.777, 3.634, -1.799], [0.0, 1.454, -1.799], [-1.259, 3.634, -1.799], [-2.518, 1.454, -0.257], [-3.777, 3.634, -0.257], [0.0, 1.454, -0.257], [-1.259, 3.634, -0.257], [-1.259, 2.18, 0.257], [-2.518, 4.361, 0.257], [-3.777, 2.18, 0.257], [0.0, 4.361, 0.257], [-1.259, 2.18, 1.799], [-2.518, 4.361, 1.799], [-3.777, 2.18, 1.799], [0.0, 4.361, 1.799], [0.0, 2.907, 2.313], [-1.259, 0.727, 2.313], [-2.518, 2.907, 2.313], [-3.777, 0.727, 2.313], [0.001, 2.906, 3.854], [-1.258, 0.727, 3.856], [-2.519, 2.907, 3.854], [-3.778, 0.727, 3.853], [-2.519, 1.453, 4.368], [0.002, 1.454, 4.37], [-1.259, 3.633, 4.368], [-3.777, 3.635, 4.368], [-5.036, 1.455, 5.912], [-2.519, 1.453, 5.911], [-3.778, 3.635, 5.909], [-1.259, 3.634, 5.911], [-3.777, 2.183, 6.424], [-0.0, 0.001, 6.423], [-2.519, -0.001, 6.425], [-1.26, 2.18, 6.424], [-3.778, 2.18, 7.966], [-5.036, 0.0, 7.965], [-2.516, -0.001, 7.968], [-1.258, 2.18, 7.966], [-1.258, 0.727, 8.48], [-2.518, 2.906, 8.478], [-3.776, 0.726, 8.479], [-5.036, 2.908, 8.478], [-1.26, 0.728, 10.03], [-3.778, 0.73, 10.031], [-5.036, 2.904, 10.03], [-2.519, 2.909, 10.028], [-1.259, 3.634, 10.509], [-3.778, 3.635, 10.508], [-2.518, 1.456, 10.513], [-5.037, 1.453, 10.516], [-1.235, 3.639, 11.618], [-3.803, 3.64, 11.616], [-2.517, 1.449, 11.62], [-5.036, 1.457, 11.644], [-5.106, 1.321, 13.815], [-2.54, 3.488, 14.227], [-0.02, 3.502, 15.306], [-1.264, 1.32, 16.133], [-3.8, 1.32, 16.057], [-2.529, 3.501, 16.979], [-5.018, 3.5, 18.355], [-2.606, 1.321, 18.374], [-2.47, 3.501, 19.898], [-3.592, 1.32, 20.862], [-1.076, 1.32, 20.441], [-4.982, 3.501, 21.341], [-2.473, 3.5, 22.868], [-0.064, 1.321, 22.921]]}}, {"contact_face": "(0001)", "contact_strains_percent": [-2.9, -2.9], "area_angstrom2": 22.0, "formula": "C80H8Rh15Y4", "electron_barrier_eV": 3.42, "hole_barrier_eV": 1.87, "interface_energy_J_per_m2": 0.31, "k_mesh": [6, 6, 1], "largest_force_eV_per_angstrom": 0.275, "relaxation_settled": true, "thickest_mixed_layer_angstrom": 0.0, "contact_atoms": 19, "contact_atoms_over_3.6_angstrom_from_the_semiconductors": 17, "structure_from_the_learned_potential": {"lattice_angstrom": [[5.035, 0.0, 0.0], [-2.518, 4.361, 0.0], [-2.535, 1.399, 38.449]], "species": ["Rh", "Rh", "Rh", "Y", "Rh", "H", "H", "H", "H", "C", "C", "C", "C", "C", "C", "C", "C", "C", "C", "C", "C", "C", "C", "C", "C", "C", "C", "C", "C", "C", "C", "C", "C", "C", "C", "C", "C", "C", "C", "C", "C", "C", "C", "C", "C", "C", "C", "C", "C", "C", "C", "C", "C", "C", "C", "C", "C", "C", "C", "C", "C", "C", "C", "C", "C", "C", "C", "C", "C", "C", "C", "C", "C", "C", "C", "C", "C", "C", "C", "C", "C", "C", "C", "C", "C", "C", "C", "C", "C", "H", "H", "H", "H", "Rh", "Y", "Rh", "Rh", "Rh", "Rh", "Rh", "Y", "Rh", "Rh", "Rh", "Rh", "Rh", "Y"], "cartesian_positions_angstrom": [[3.814, 0.692, -15.876], [-0.08, 2.944, -15.876], [1.298, 0.826, -15.876], [2.515, 2.938, -14.294], [2.515, 0.032, -13.684], [-0.001, 4.36, -11.636], [0.002, 0.008, -11.603], [-1.253, 2.171, -11.603], [1.256, 2.176, -11.606], [3.775, 2.179, -10.499], [0.002, -0.004, -10.498], [1.262, 2.179, -10.501], [-0.0, 4.359, -10.498], [3.778, 0.724, -10.024], [2.519, 2.905, -10.017], [0.001, 2.903, -10.025], [1.258, 0.725, -10.024], [3.778, 0.731, -8.473], [2.519, 2.912, -8.469], [0.002, 2.913, -8.475], [1.262, 0.73, -8.472], [2.52, 1.457, -7.961], [0.002, 1.458, -7.962], [1.26, 3.639, -7.958], [-1.255, 3.638, -7.96], [2.521, 1.452, -6.422], [1.259, 3.634, -6.418], [0.001, 1.455, -6.42], [-1.255, 3.632, -6.418], [3.778, 2.179, -5.905], [-2.516, 4.361, -5.911], [0.002, 4.362, -5.902], [1.262, 2.18, -5.909], [3.775, 2.187, -4.365], [-0.001, 0.006, -4.371], [2.517, 0.006, -4.361], [1.259, 2.187, -4.366], [1.256, 0.733, -3.853], [-0.0, 2.912, -3.852], [3.777, 0.733, -3.852], [2.516, 2.915, -3.852], [1.259, 0.727, -2.313], [0.0, 2.907, -2.313], [3.777, 0.727, -2.313], [2.518, 2.907, -2.313], [2.518, 1.454, -1.799], [1.259, 3.634, -1.799], [0.0, 1.454, -1.799], [-1.259, 3.634, -1.799], [2.518, 1.454, -0.257], [1.259, 3.634, -0.257], [0.0, 1.454, -0.257], [-1.259, 3.634, -0.257], [-1.259, 2.18, 0.257], [-2.518, 4.361, 0.257], [1.259, 2.18, 0.257], [0.0, 4.361, 0.257], [-1.259, 2.18, 1.799], [-2.518, 4.361, 1.799], [1.259, 2.18, 1.799], [0.0, 4.361, 1.799], [0.0, 2.907, 2.313], [1.259, 0.727, 2.313], [2.518, 2.907, 2.313], [3.777, 0.727, 2.313], [-0.0, 2.902, 3.854], [1.255, 0.725, 3.853], [2.517, 2.903, 3.852], [3.779, 0.724, 3.849], [-1.261, 3.63, 4.362], [2.516, 1.45, 4.364], [1.26, 3.629, 4.365], [-0.0, 1.451, 4.364], [1.257, 3.63, 5.907], [-1.26, 3.631, 5.907], [-0.003, 1.45, 5.901], [2.515, 1.449, 5.907], [2.517, 4.358, 6.418], [-0.001, 4.357, 6.42], [1.255, 2.176, 6.42], [-1.261, 2.178, 6.415], [-0.0, 4.362, 7.967], [2.518, 4.364, 7.97], [1.257, 2.182, 7.969], [3.779, 2.18, 7.966], [2.52, 2.906, 8.442], [1.261, 0.729, 8.45], [-0.0, 2.909, 8.448], [3.774, 0.728, 8.446], [1.249, 0.735, 9.556], [0.001, 2.899, 9.554], [3.788, 0.733, 9.553], [2.526, 2.902, 9.581], [2.501, 2.893, 11.605], [-0.019, 4.343, 12.19], [-1.226, 2.263, 13.796], [2.384, 4.343, 13.802], [1.297, 2.067, 13.8], [2.498, 2.889, 15.992], [-0.022, 1.436, 15.978], [-0.018, 4.343, 15.971], [3.569, 1.838, 18.184], [-2.163, 4.344, 18.185], [1.054, 2.487, 18.186], [2.5, 2.89, 20.393], [-0.022, 1.436, 20.379], [-0.018, 4.343, 20.392]]}, "structure_relaxed_in_r2scan": {"lattice_angstrom": [[5.035, 0.0, 0.0], [-2.518, 4.361, 0.0], [-2.539, 1.407, 38.386]], "species": ["Rh", "Rh", "Rh", "Y", "Rh", "H", "H", "H", "H", "C", "C", "C", "C", "C", "C", "C", "C", "C", "C", "C", "C", "C", "C", "C", "C", "C", "C", "C", "C", "C", "C", "C", "C", "C", "C", "C", "C", "C", "C", "C", "C", "C", "C", "C", "C", "C", "C", "C", "C", "C", "C", "C", "C", "C", "C", "C", "C", "C", "C", "C", "C", "C", "C", "C", "C", "C", "C", "C", "C", "C", "C", "C", "C", "C", "C", "C", "C", "C", "C", "C", "C", "C", "C", "C", "C", "C", "C", "C", "C", "H", "H", "H", "H", "Rh", "Y", "Rh", "Rh", "Rh", "Rh", "Rh", "Y", "Rh", "Rh", "Rh", "Rh", "Rh", "Y"], "cartesian_positions_angstrom": [[3.759, 0.796, -15.848], [0.031, 2.928, -15.862], [1.234, 0.732, -15.86], [2.508, 2.942, -14.269], [2.508, 0.028, -13.644], [-0.001, 4.357, -11.634], [0.001, 0.013, -11.624], [-1.246, 2.169, -11.615], [1.244, 2.166, -11.623], [3.776, 2.176, -10.508], [-0.0, -0.005, -10.516], [1.258, 2.175, -10.516], [-0.0, 4.358, -10.501], [3.78, 0.722, -10.028], [2.515, 2.904, -10.03], [0.001, 2.902, -10.032], [1.256, 0.723, -10.032], [3.776, 0.726, -8.478], [2.522, 2.904, -8.479], [0.0, 2.905, -8.481], [1.263, 0.723, -8.48], [2.518, 1.451, -7.964], [0.004, 1.451, -7.974], [1.259, 3.632, -7.972], [-1.256, 3.632, -7.966], [2.52, 1.454, -6.421], [1.262, 3.632, -6.43], [0.001, 1.452, -6.432], [-1.257, 3.633, -6.423], [3.781, 2.179, -5.908], [-2.517, 4.36, -5.91], [0.004, 4.359, -5.913], [1.258, 2.179, -5.912], [3.777, 2.182, -4.366], [-0.0, 0.001, -4.366], [2.518, 0.004, -4.371], [1.256, 2.18, -4.369], [1.26, 0.728, -3.854], [-0.0, 2.912, -3.855], [3.776, 0.728, -3.854], [2.515, 2.906, -3.854], [1.259, 0.727, -2.313], [0.0, 2.907, -2.313], [3.777, 0.727, -2.313], [2.518, 2.907, -2.313], [2.518, 1.454, -1.799], [1.259, 3.634, -1.799], [0.0, 1.454, -1.799], [-1.259, 3.634, -1.799], [2.518, 1.454, -0.257], [1.259, 3.634, -0.257], [0.0, 1.454, -0.257], [-1.259, 3.634, -0.257], [-1.259, 2.18, 0.257], [-2.518, 4.361, 0.257], [1.259, 2.18, 0.257], [0.0, 4.361, 0.257], [-1.259, 2.18, 1.799], [-2.518, 4.361, 1.799], [1.259, 2.18, 1.799], [0.0, 4.361, 1.799], [0.0, 2.907, 2.313], [1.259, 0.727, 2.313], [2.518, 2.907, 2.313], [3.777, 0.727, 2.313], [-0.001, 2.909, 3.854], [1.26, 0.724, 3.855], [2.517, 2.909, 3.854], [3.771, 0.727, 3.856], [-1.261, 3.633, 4.37], [2.514, 1.458, 4.369], [1.258, 3.633, 4.369], [-0.001, 1.453, 4.364], [1.26, 3.64, 5.911], [-1.255, 3.637, 5.914], [0.001, 1.455, 5.908], [2.521, 1.451, 5.912], [2.52, 4.363, 6.423], [0.003, 4.362, 6.432], [1.262, 2.184, 6.415], [-1.258, 2.182, 6.422], [-0.002, 4.358, 7.982], [2.519, 4.362, 7.975], [1.258, 2.179, 7.966], [3.777, 2.179, 7.974], [2.516, 2.906, 8.448], [1.258, 0.73, 8.462], [0.001, 2.902, 8.46], [3.777, 0.727, 8.457], [1.245, 0.735, 9.57], [-0.001, 2.889, 9.568], [3.789, 0.734, 9.565], [2.52, 2.909, 9.581], [2.493, 2.888, 11.592], [-0.02, 4.343, 12.209], [-1.3, 2.13, 13.806], [2.536, 4.353, 13.798], [1.203, 2.196, 13.81], [2.497, 2.906, 15.978], [-0.018, 1.432, 15.97], [-0.021, 4.347, 15.978], [3.579, 1.867, 18.167], [-2.204, 4.343, 18.171], [1.061, 2.458, 18.161], [2.48, 2.897, 20.363], [-0.014, 1.45, 20.354], [-0.027, 4.35, 20.355]]}}], "notes_on_the_results": {"notes": ["the search could add or remove atoms at the chemical potentials given, as if from a reservoir, and the interface energy includes what that gained; had the two crystals been their only source, with pure elements left over, the same cells would give 0.55 J/m², or less if those elements reacted in turn"]}, "run_times": ["structure search with the learned potential PET-MAD, 3 runs (107 to 227 atoms): 865 to 1,997 s each on 16 vCPUs (AMD EPYC).", "r²SCAN relaxation in our DFT code, 2 runs (107 atoms): 119 to 483 s each on 16 vCPUs (AMD EPYC, Intel Xeon).", "r²SCAN single point in our DFT code, 2 runs (107 atoms): 163 to 339 s each on 16 vCPUs (Intel Xeon)."]}